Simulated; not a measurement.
{"step": "CoCl2* → CoCl* + Cl*", "covered_by": "CH3CH(CH2)CH3*, 3 in the cell, or 3.3 a nm²", "abbreviations": {"CH3CH(CH2)CH3": "isobutyl, C4H9"}, "face": "CoAl(110)", "about": "Part of a network of reactions for the thermal atomic layer deposition of CoAl on itself. The slab was cut from the crystal at rev-vdW-DF2's lattice (a = 2.839 Å), and is 6.2 Å thick, with its lowest 50% of atoms held and Al and Co outermost. It's the face that NiAl and RhAl have lowest in rev-vdW-DF2, and its surface energy is 5% above that of CoAl's own lowest, (210), at the middle of the film's range of chemical potentials. In rev-vdW-DF2's tests of this slab with Cl, CO and an adatom, a finer k-mesh than the energies' moved an energy of adsorption by up to 0.02 eV (0.8%), a wider cell (where the site was the same) by 0.006 eV (0.3%), and more held layers by 0.04 eV (1.9%), where the percentages are of those energies' mean size. The clean slab has no moment in rev-vdW-DF2, but r²SCAN+rVV10 has a magnetic state that is 41 meV an atom lower, which isn't used.", "method": "Plane-wave PAW DFT in our DFT code. rev-vdW-DF2 made the structures and vibrations, from starts that learned potentials proposed, and r²SCAN+rVV10, optB88-vdW and RPBE are single points on those structures. optB88-vdW is close kin to rev-vdW-DF2, so their agreement shows little. RPBE has no dispersion, so it binds large fragments too weakly, to the slab and to each other. A star marks what is adsorbed. Energies are electronic, with no zero-point energy unless they say so. PET-MAD ran with D3 dispersion. The slab is Al32Co32, with its lowest 32 atoms held, in a cell of 0.91 nm² by 25 Å, with a dipole correction. Its k-mesh is 2×2 shifted for structures and 3×3 shifted for energies, which are extrapolated from a Gaussian smearing of 0.2 eV. Each energy had a search for lower electronic states. rev-vdW-DF2's also tested for a magnet, and the other methods have spin only where it found one. In a bond or a structure the slab's atoms are marked (s) and the layer's (l), and z is from the slab's highest atom under the layer alone. Atoms count as bonded within 1.22 times the sum of their covalent radii plus 0.1 Å, and hollows of different stacking aren't told apart. Wavenumbers are with the slab held still, so by the reduced mass the stretch of a bond to one of its atoms is too low, by up to about half where that atom is much the lighter. The layer is held still too, so the stretch of a heavy atom's bond to one of its light atoms can be several times too low. The layer's copies are spectators, and whatever the equation names is added to them. Every structure has that same count, which stay whole on the slab but are arranged anew, and its energy is taken against the layer alone, as its own search arranged it, which needn't be the lowest way. What is added can squeeze the spectators into the rest of a small cell, which can cost more than on a wide face at this coverage. Only a metal atom that is added, bare or in a complex, may bond to spectators, and not if one of its ligands is their like. Any other bond to one counts as another species, and so as another step. Whether such a layer would form, or last at a process's temperature, isn't tested here. Each reactant and product is at its lowest found, in a cell of its own with the whole layer. But CoCl2* was sought by landing the free molecule, so a lower form may lie behind a barrier. A path may pass through such a form, and the values still count from the given one.", "the_layer_alone_in_rev-vdW-DF2": {"copies_by_their_bonds": {"C to 1 Al and 2 Co": 2, "C to 1 Al and 2 Co; H to 1 Co": 1}}, "search": "The learned potential PET-MAD began 18 scans and 40 guesses with the bonds half made, tried tops in 64 further arrangements of the spectators, and refined the lowest. DFT tried 3 of its lowest paths, and a lower one may exist. Moves between sites, of the spectators too, are taken to be faster than the step.", "known_errors": ["Against 15 barriers of small molecules on Ru, Rh, Ir and NiAl, derived from measurements (three are those of functionals that match molecular beams, one of them RPBE), the mean absolute error was 0.41 eV (46% of the mean size) in rev-vdW-DF2, 0.50 (55%) in r²SCAN+rVV10, 0.35 (39%) in optB88-vdW and 0.16 (18%) in RPBE. On average rev-vdW-DF2 put the 7 from the gas 0.56 eV (77%) too low, the 5 splittings on the surface 0.29 eV (31%) too low and the 3 recombinations 0.28 eV (22%) too high. In rev-vdW-DF2, 29 differences between them of over 0.2 eV (0.87 on average) were 58% off, and 86% had the right sign. So rev-vdW-DF2 missed our pass mark (0.2 eV and 25%, with differences under 50% off and 85% right in sign). RPBE met it. Trends between faces are barely tested. No measured case had a halogen, a precursor or a large ligand, or was on Mo or a silicide.", "In all 26 whole reactions that were checked against tabulated enthalpies (of metal halides, carbonyls and RuO₄), all four methods put the way from the gaseous precursor to the film too far uphill, by a mean 1.6 to 1.9 eV a molecule (47% to 57% of the mean size). Their spread doesn't show this error, and how it's shared among the steps is unknown.", "That check is of clean faces. Among spectators only two values were checked, water's binding among O on Ru and CO's barrier to burning among O on Rh (with 0.44 of a layer, against the measured 0.5), and the mean absolute error was 0.18 eV (20% of the mean size) in rev-vdW-DF2, 0.33 (37%) in r²SCAN+rVV10, 0.18 (21%) in optB88-vdW and 0.27 (30%) in RPBE. These are too few for a pass.", "A lower arrangement may exist. A fragment that is no step's reactant has seldom had such a start.", "Of 161 random states and tops on covered faces, a search twice as long from another seed found one lower by over 0.1 eV for 29 (18%), by 1.12 eV at most, and only a higher one for 25. It found one for 1 of the 2 that had none.", "In 14 random cases with no spin in the narrower cells, VASP's r²SCAN+rVV10 gave the saddles' heights over their two ends within 0.008 eV of this program's on average (1.0% of their mean size), and 0.04 eV at worst."], "outcome": "The top is a saddle that was converged on DFT's forces, with a negative curvature along its mode. DFT relaxations from its two sides gave the structures before and after it. Those could stop at 0.05 eV/Å, so either may be a shelf and no true minimum.", "top_above_the_reactants_eV": {"covered": {"rev-vdW-DF2": 0.22, "r²SCAN+rVV10": 0.42, "optB88-vdW": 0.16, "RPBE": 0.09, "range": "0.33 eV, 148% of their mean size (0.26 eV without RPBE)"}, "clean": {"rev-vdW-DF2": 0.06, "optB88-vdW": 0.02, "RPBE": -0.19}}, "top_above_the_free_molecule_eV": {"covered": {"rev-vdW-DF2": -2.79, "optB88-vdW": -2.86, "RPBE": -1.39, "range": "1.47 eV, 63% of their mean size (0.07 eV without RPBE)", "signs": "agree"}, "clean": {"rev-vdW-DF2": -2.99, "optB88-vdW": -2.92, "RPBE": -1.96}}, "top_above_the_products_eV": {"covered": {"rev-vdW-DF2": 1.26, "r²SCAN+rVV10": 1.46, "optB88-vdW": 1.18, "RPBE": 1.31, "range": "0.28 eV, 21% of their mean size (0.28 eV without RPBE)"}, "clean": {"rev-vdW-DF2": 0.59, "r²SCAN+rVV10": 0.67, "optB88-vdW": 0.57, "RPBE": 0.61}}, "reaction_energy_eV": {"covered": {"rev-vdW-DF2": -1.04, "r²SCAN+rVV10": -1.04, "optB88-vdW": -1.02, "RPBE": -1.22, "range": "0.20 eV, 19% of their mean size (0.02 eV without RPBE)", "signs": "agree"}, "clean": {"rev-vdW-DF2": -0.54, "optB88-vdW": -0.54, "RPBE": -0.81}}, "rise_of_the_top_from_the_clean_face_eV": {"rev-vdW-DF2": 0.2, "optB88-vdW": 0.07, "RPBE": 0.57, "signs": "agree"}, "entrance": "PET-MAD pressed the molecule through the layer onto the slab and lifted it off in several ways, and DFT relaxed only the highest point of the lowest one or two, with the height of its centre held and springs that keep its bonds from stretching far, which can raise it. A point whose layer then moved by over 0.8 Å is passed over, so the easiest way in may be lower. It lay 3.5 Å from the slab, and at -0.89 eV against the free molecule in rev-vdW-DF2. So no clear barrier over the gas was seen, but the potential may hide one further in. The layer moved by up to 0.6 Å in that relaxation, so a point further in may lie higher.", "rates": {"about": "By transition-state theory, at kT/h over the highest in free energy of the top and the two sides, with no tunnelling, diffusion or count of equivalent paths. Where two fragments meet, a constant is per site, and is to be multiplied by both coverages. The adsorbate's atoms vibrate harmonically on a rigid slab, with imaginary modes and those under 50 cm⁻¹ raised to that, which understates the entropy of what is loosely bound. They leave out the layer's own vibrations and the entropy of its arrangements.", "°C": [200, 300, 400], "forward": {"rev-vdW-DF2_zero_point_change_to_the_top_eV": 0.0, "rev-vdW-DF2_prefactor_over_the_top_at_300_°C_per_s": "2.4e+12", "log10_rate_constant_per_s": {"rev-vdW-DF2": [10.1, 10.5, 10.8], "r²SCAN+rVV10": [7.9, 8.7, 9.3], "optB88-vdW": [10.7, 11.0, 11.2], "RPBE": [11.5, 11.7, 11.8], "range": [3.6, 3.0, 2.5], "range_without_RPBE": [2.8, 2.3, 1.9]}}, "backward": {"rev-vdW-DF2_zero_point_change_to_the_top_eV": -0.01, "rev-vdW-DF2_prefactor_over_the_top_at_300_°C_per_s": "2.1e+12", "log10_rate_constant_per_s": {"rev-vdW-DF2": [-1.1, 1.3, 2.9], "r²SCAN+rVV10": [-3.2, -0.5, 1.4], "optB88-vdW": [-0.2, 2.0, 3.6], "RPBE": [-1.5, 0.9, 2.6], "range": [3.0, 2.5, 2.2], "range_without_RPBE": [3.0, 2.5, 2.2]}}, "from_the_gas": {"about": "Of an ideal gas that is trapped at every collision, and then either leaves or takes this step, on 15 sites a nm². It assumes a free way to where the path begins, which may be a ready hole in the layer, so the real chance may be orders of magnitude lower.", "collisions_per_site_and_s_at_10_Pa": [7100.0, 6400.0, 5900.0], "log10_chance_per_collision_if_the_way_in_is_free": {"rev-vdW-DF2": [0.0, 0.0, 0.0], "optB88-vdW": [0.0, 0.0, 0.0], "RPBE": [0.0, 0.0, 0.0], "range": [0.0, 0.0, 0.0], "range_without_RPBE": [0.0, 0.0, 0.0]}}}, "in_rev-vdW-DF2": {"apart": {"CoCl2*": "Co to 2 Al and 2 Co; Cl to 1 Al and 1 Co", "CoCl*": "Co to 2 Al and 2 Co", "Cl*": "Cl to 1 Al and 2 Co"}, "along_the_path": {"before": {"eV_against_the_top_on_the_structures_mesh": -0.08, "parting_Co1–Cl2_Å": 2.25, "bonded": "Co to 2 Al and 2 Co; Cl to 1 Co"}, "top": {"eV_against_the_top_on_the_structures_mesh": 0.0, "parting_Co1–Cl2_Å": 2.58, "bonded": "Co to 2 Al and 2 Co; Cl to 1 Al and 1 Co"}, "after": {"eV_against_the_top_on_the_structures_mesh": -0.07, "parting_Co1–Cl2_Å": 3.02, "bonded": "Co to 2 Al and 2 Co; Cl to 1 Al and 2 Co"}}, "at_the_top": {"bonds_to_the_slab_Å": {"Co1–Co(s)": [2.23, 2.34], "Co1–Al(s)": [2.62, 2.69], "Cl2–Co(s)": [2.29], "Cl2–Al(s)": [2.43]}, "own_bonds_Å": {"Co1–Cl2": 2.58, "Co1–Cl3": 2.13}, "bader_charge_e": -1.04, "bader_charges_e": {"Co1": 0.16, "Cl2": -0.63, "Cl3": -0.56}, "work_function_eV": {"the_layer_alone": 3.73, "with_it": 4.78}, "moment_of_the_cell_μB": 3.96, "wavenumbers_cm-1": "50 64 93 107 121 145 170 244 387", "to_the_nearest_spectators_Å": ["Cl2–H(l) 2.47", "Cl2–H(l) 2.61", "Cl3–H(l) 2.89"], "structure_Å": "Co1 0.00 0.00 1.64; Cl2 1.04 2.36 1.81; Cl3 -0.35 -0.25 3.73; Al(s) -1.62 1.21 -0.02; Al(s) 1.79 -1.18 0.02; Co(s) 0.97 1.17 -0.14; Co(s) -0.68 -1.07 -0.19; Al(s) 0.11 3.51 -0.12; H(l) 3.10 3.59 2.36; H(l) 0.16 4.73 2.47; H(l) -3.02 0.86 3.78"}}, "notes": ["The clean face's top is no saddle.", "Where a top lies below the reactants or the products, the barrier is only the rise to the higher of those."], "doubts": ["Some of these results are doubtful; see the notes after them."], "notes_on_the_results": {"doubts": ["CoCl2* has a moment, but r²SCAN+rVV10 would make the whole slab a magnet. So that method ran without spin, and its energy includes rev-vdW-DF2's change with spin, of -0.60 eV.", "CoCl2* on the clean face has a moment, but r²SCAN+rVV10 would make the whole slab a magnet. So that method ran without spin, and its energy includes rev-vdW-DF2's change with spin, of -0.02 eV.", "On PET-MAD 13 of 112 starts of CoCl2* on the clean face broke up, so it may split as it lands. Its state is only the lowest that stayed whole.", "CoCl* has a moment, but r²SCAN+rVV10 would make the whole slab a magnet. So that method ran without spin, and its energy includes rev-vdW-DF2's change with spin, of -0.63 eV.", "CoCl* on the clean face has a moment, but r²SCAN+rVV10 would make the whole slab a magnet. So that method ran without spin, and its energy includes rev-vdW-DF2's change with spin, of -0.49 eV.", "CoCl* on the clean face had the program's warning on its electronic state: lower energy magnetic state.", "On a rigid slab the saddle has no imaginary mode, so its lowest one is left out of the rates.", "The top has a moment, but r²SCAN+rVV10 would make the whole slab a magnet. So that method ran without spin, and its energy includes rev-vdW-DF2's change with spin, of -0.67 eV.", "The clean face's top has a moment, but r²SCAN+rVV10 would make the whole slab a magnet. So that method ran without spin, and its energy includes rev-vdW-DF2's change with spin, of -0.46 eV.", "In rev-vdW-DF2 the minimum just after the top is shallow, and lies about 1.19 eV above the products' own states. The way on from there wasn't followed, so the barrier may be too low."]}, "run_times": ["a search for a fragment's layers with the learned potential PET-MAD (142 atoms): 4,165 s on 16 vCPUs (AMD EPYC).", "anneals by molecular dynamics, and relaxations with a learned potential, and not DFT (103 atoms): 132 s on one shared H100.", "relaxations with a learned potential, and not DFT (103 atoms): 4 s on one shared H100.", "rev-vdW-DF2 relaxation of a slab in our DFT code, 4 runs (103 atoms): 225 to 391 s each on 16 vCPUs (AMD EPYC).", "rev-vdW-DF2 single point on a slab in our DFT code, with a search for lower electronic states, 3 runs (103 to 106 atoms): 17 to 409 s each on 16 vCPUs (AMD EPYC, Intel Xeon).", "a search for a fragment's poses with the learned potential PET-MAD (67 atoms): 398 s on 16 vCPUs (Intel Xeon).", "a search for a step's saddles with the learned potential PET-MAD, 2 runs (67 to 106 atoms): 586 to 1,696 s each on 16 vCPUs (AMD EPYC, Intel Xeon).", "a search for a fragment's poses among spectators with the learned potential PET-MAD (106 atoms): 937 s on 16 vCPUs (AMD EPYC).", "rev-vdW-DF2 search for a saddle and its ends in our DFT code, with the learned potential PET-MAD choosing the steps (106 atoms): 1,887 s on 16 vCPUs (AMD EPYC).", "r²SCAN+rVV10 single point on a slab in our DFT code, with a search for lower electronic states, 2 runs (103 to 106 atoms): 139 to 162 s each on 16 vCPUs (AMD EPYC).", "optB88-vdW single point on a slab in our DFT code, with a search for lower electronic states (103 atoms): 46 s on 16 vCPUs (AMD EPYC).", "RPBE single point on a slab in our DFT code, with a search for lower electronic states (103 atoms): 37 s on 16 vCPUs (AMD EPYC).", "rev-vdW-DF2 single point on a slab in our DFT code, with a search for lower electronic states (106 atoms): 344 s on 32 vCPUs (AMD EPYC).", "optB88-vdW single point on a slab in our DFT code, with a search for lower electronic states (106 atoms): 532 s on 32 vCPUs (Intel Xeon).", "RPBE single point on a slab in our DFT code, with a search for lower electronic states (106 atoms): 319 s on 32 vCPUs (AMD EPYC).", "rev-vdW-DF2 force constants of an adsorbate by finite differences in our DFT code (106 atoms): 495 s on 16 vCPUs (AMD EPYC)."]}